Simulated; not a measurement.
{"formula": "KCeVO5", "space_group": "C2/c", "property": "effective masses", "method": {"name": "r²SCAN without spin–orbit coupling or phonons, as the bare bands' conductivity masses, averaged over each edge's carriers at 300 K", "program": "The DFT code and BoltzTraP2 26.3.1"}, "notes": ["A carrier's mass is the harmonic mean over directions.", "The distance to the next band is the least at one k-point, among the states within 0.1 eV of the edge.", "A density-of-states mass gives the effective density of states at 300 K, and can lie under the conductivity mass where a band isn't parabolic.", "Values are capped at 50 mₑ. A heavier mass is only rough, and the interpolation's noise can make it far too light.", "Coordinates of k are in the reciprocal axes of the conventional cell.", "The remaining notes are on the crystal's structure and ground state.", "In our tests on thirteen oxides of pentavalent V, the gap in r²SCAN was from 13% narrower than the measured one to 30% wider, and more often wider."], "caution": "Some of these results are doubtful; see the notes after them.", "structure": {"cell": {"a": 7.44, "b": 9.875, "c": 7.909, "beta": 113.51}, "sites": [["K", "4e", 0, 0.335, 0.25], ["Ce", "4a", 0, 0, 0], ["V", "4e", 0, 0.6836, 0.25], ["O", "4e", 0, 0.0705, 0.25], ["O", "8f", 0.0931, 0.2157, 0.6261], ["O", "8f", 0.1776, 0.4203, 0.8967]], "relaxed_in": "r²SCAN", "starting_structure": "a calculated one from the Alexandria database"}, "values": {"electron_mass_mₑ": "over 50", "electron_masses_by_direction_mₑ": {"at 15° from [101]": "over 50", "across that direction": "over 50"}, "electron_density_of_states_mass_mₑ": 35, "effective_density_of_conduction_states_at_300_K_per_cm3": 5.2e+21, "conduction_bottom_at": "zone-boundary point k = (0, 1, 0)", "distance_to_the_next_conduction_band_eV": 0.0, "hole_mass_mₑ": 2.0, "hole_masses_by_direction_mₑ": {"along c": 0.68, "along b": 28, "normal to the bc plane": "over 50"}, "hole_density_of_states_mass_mₑ": 6.9, "effective_density_of_valence_states_at_300_K_per_cm3": 4.5e+20, "valence_top_at": "zone-boundary point k = (0, 1, 0)", "distance_to_the_next_valence_band_eV": 0.4}, "ground_state": {"method": "r²SCAN", "program": "dft", "energy_above_hull_meV_per_atom": 42, "magnetic_order": "none"}, "notes_on_the_results": {"notes": ["Electrons, whose edge lies at the zone-boundary point k = (0, 1, 0): 130 mₑ at 15° from [101] and 300 across that direction, with a harmonic mean of 210. Their density-of-states mass, with all bands and valleys, is 34.9 mₑ. At the edge's own wavevector, the next band lies 0.03 eV higher. Among the states within 0.1 eV of the edge, that vertical distance falls to zero.", "Holes, whose edge lies at the zone-boundary point k = (0, 1, 0): 0.68 mₑ along c, 28.3 along b and 65 normal to the bc plane, with a harmonic mean of 1.97. Their density-of-states mass, with all bands and valleys, is 6.88 mₑ. At the edge's own wavevector, the next band lies 0.60 eV lower. Among the states within 0.1 eV of the edge, that vertical distance falls to about 0.40 eV.", "With spin–orbit coupling the conduction bottom is at Γ, so the electrons' masses may differ from these.", "The conduction band may be cerium's 4f, which r²SCAN misplaces.", "A check of the slopes at some points suggests that the interpolation makes the electrons about 11% too heavy."], "on_the_method": {"known_error": "We have no test on bands as narrow as its electrons', whose masses depend strongly on the functional, and whose real carriers often hop as small polarons."}}, "run_times": {"this_property": ["r²SCAN single point with band energies, 5 runs (16 atoms, 36 k-points): from 7 s (bands at 72 k-points) to 28 s (bands at 320 k-points) on 16 vCPUs (Intel Xeon), summing to 85 s.", "BoltzTraP2, band interpolation and Boltzmann transport (16 atoms, 13 bands, 600 irreducible k-points): 9 s on 4 vCPUs (Intel Xeon).", "Together these used 23 vCPU-minutes."]}}